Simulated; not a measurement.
{"formula": "Be2SeS", "space_group": "I-42d", "property": "point defect", "of": {"defect": "Se on S's site"}, "method": {"name": "r²SCAN supercell at one k-point, searched from several starting structures in PBEsol, corrected for its size, and set against HSE06's band edges", "program": "VASP 6.6.1, with our DFT code for the band edges and the permittivity, and pydefect 0.10.1 for the correction"}, "notes": ["Charges from +2 to −2 were calculated, in a supercell of 64 atoms whose images lie 10.0 Å apart. There, at one mean-value k-point, away from Γ, VASP relaxed twelve defect structures with PBEsol, and then, with r²SCAN, the best at each charge that the defect held. A relaxation stops, often at its first step in the second functional, once it is predicted to gain under 4 meV more in the first or 8 meV in the second, and that gain is counted. One that runs out of steps may have up to 50 meV left. The size correction (after Kumagai and Oba) uses a static permittivity of 7.3.", "An electron that might trap itself beside it wasn't sought. Only the nearest neighbours are listed, so longer bonds may be left out. HSE06 often makes so wide a gap too narrow, by a few tenths of an eV or, in the widest, by over 2 eV, so levels may lie further from one edge or both than is given, and one just inside the true gap may be missed. The edges' error also passes into the formation energies of charged states, and of those with a shallow or localised carrier.", "The remaining notes are on the crystal's structure and ground state.", "The gap in r²SCAN is typically 20 to 30% too narrow, by our tests."], "values": {"host_band_gap_eV": 3.7, "stable_charges": [0], "transition_levels": [], "formation_energy_with_fermi_level_at_valence_band_top_eV": {"0": 0.03}, "formation_energy_with_fermi_level_in_mid_gap_eV": 0.03, "growth_for_these_energies": {"favours_the_defect": "most", "chemical_potentials_from_elements_at_0_K_eV": {"Se": 0.0, "S": -0.57}, "in_equilibrium_with": ["the phases into which the crystal would decompose, in its place", "solid BeS from the Materials Project", "solid BeSe from the Materials Project"]}}, "structure": {"cell": {"a": 5.015, "c": 10.022}, "sites": [["Be", "8d", 0.268, 0.25, 0.125], ["Se", "4a", 0, 0, 0], ["S", "4b", 0, 0, 0.5]], "relaxed_in": "r²SCAN", "starting_structure": "a calculated one from the Alexandria database"}, "ground_state": {"method": "r²SCAN", "program": "our DFT code", "energy_above_hull_meV_per_atom": 10, "magnetic_order": "none"}, "notes_on_the_results": {"notes": ["Aligned by the mean electrostatic potential, HSE06's valence-band top lies 0.38 eV below r²SCAN's, and its conduction-band bottom 0.04 eV above r²SCAN's, whose gap is 3.27 eV with the supercell's settings. Unless it is said below, a deep level stays put while those edges move, so its depth changes by that edge's shift.", "The defect is neutral at every Fermi level, with no level in the gap.", "At a charge of 0, it has 4 Be at 2.21 Å, where S had 4 Be at 2.12 Å.", "These energies put the crystal 10 meV per atom above its competing phases of other formulas, which is within the functional's error, so it is taken as level with them, which narrows the chemical potentials' range or fixes them."], "on_the_method": {"known_error": "This sort of defect wasn't checked systematically, but donors' levels deeper than 0.1 eV were 0.4 eV from measured ones on average, and anion vacancies' 0.6 eV; formation energies were 0.5 eV off for Schottky and Frenkel pairs, nearly all in halides, and a like calculation of neutral oxygen vacancies was 0.8 eV off."}}, "run_times": {"this_property": ["Our DFT code, r²SCAN single point (8 atoms, 75 k-points): 5 s on 4 vCPUs (Intel Xeon).", "Our DFT code, HSE06 single point with band energies (8 atoms, 75 k-points, bands at 1 k-point): 10 s on 16 vCPUs (AMD EPYC).", "Our DFT code, r²SCAN single point with band energies (8 atoms, 147 k-points, bands at 4 k-points): 6 s on 4 vCPUs (Intel Xeon).", "Our DFT code, r²SCAN DFPT Γ-point phonons, permittivity and Born charges with their ground state (8 atoms, 75 k-points, further k-points of its own for the field's response): 25 s on 4 vCPUs (AMD EPYC).", "pydefect, finite-size charge corrections, 10 runs: 2 to 3 s each on 4 vCPUs, summing to 26 s.", "Its runs, timed or not, include those on the perfect crystal, and any on an element, but not those behind its hull of competing phases."]}}